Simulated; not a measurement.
{"formula": "Ba8Ag2Au3", "space_group": "Cmmm", "property": "Mössbauer parameters", "of": {"nucleus": "197Au"}, "method": {"name": "r²SCAN", "program": "dft", "known_error": "Those of linear gold(I) were 11 to 38% too small, and those of square-planar gold(III) up to 1.9 mm/s off, most of all where the measured one is near zero."}, "notes": ["Spin–orbit coupling is left out, which can move the gradients at and beside Au. In our tests it moved some heavy elements' by next to nothing, and Bi's in Bi₂Se₃ by over half.", "Where the asymmetry is near 1, the signs and Vzz's axis say little.", "The line was fitted to shifts from −1.47 to +2.45 mm/s, so one outside that range may be further off."], "caution": "Some of these results are doubtful; see the notes after them.", "structure": {"cell": {"a": 11.436, "b": 16.188, "c": 5.652}, "sites": [["Ba", "4i", 0, 0.1213, 0], ["Ba", "4i", 0, 0.3827, 0], ["Ba", "8q", 0.2436, 0.3804, 0.5], ["Ag", "4j", 0, 0.2462, 0.5], ["Au", "2c", 0.5, 0, 0.5], ["Au", "4g", 0.2423, 0, 0]], "relaxed_in": "r²SCAN", "starting_structure": "a calculated one from the Alexandria database"}, "values": {"sites": {"Au1": {"isomer_shift_mm_per_s": null, "quadrupole_splitting_mm_per_s": -0.37, "Vzz_1e21_V_per_m2": -3.1, "asymmetry": 0.89, "Vzz_axis": "along c"}, "Au2": {"isomer_shift_mm_per_s": null, "quadrupole_splitting_mm_per_s": -0.48, "Vzz_1e21_V_per_m2": -4.03, "asymmetry": 0.92, "Vzz_axis": "along a"}}}, "ground_state": {"method": "r²SCAN", "program": "dft", "energy_above_hull_meV_per_atom": 40, "magnetic_order": "none"}, "notes_on_the_results": {"notes": ["The parameters are for atoms at rest. Velocities are for the γ ray of 77.3 keV. The splitting has the sign of eQVzz, for the ground level's tabulated quadrupole moment Q of +547 mb (Stone, IAEA, INDC(NDS)-0833, 2021). A site's number counts its element's sites in the structure's order.", "At Au1 the isomer shift comes out as +7.47 mm/s.", "At Au1, a coarser mesh of k-points changes the quadrupole splitting by 0.08 mm/s.", "At Au2 the isomer shift comes out as +7.13 mm/s.", "At Au2, a coarser mesh of k-points changes the quadrupole splitting by 0.05 mm/s.", "By Löwdin's projections in the DFT code, Au1's d orbitals hold 9.68 electrons, and dxy + dx²−y² − (dxz + dyz)/2 − dz² is 0.00, with z along the axis of Vzz; Au2's d orbitals hold 9.69 electrons, and dxy + dx²−y² − (dxz + dyz)/2 − dz² is 0.00, with z along the axis of Vzz. These counts move charge from anions to cations, so they compare only between sites with like neighbours, and to about 0.03 electron. A positive imbalance makes Vzz more positive, but uneven p orbitals, which aren't counted, often outweigh it.", "The isomer shift is against a source in Pt, from the density at the nucleus by a straight line that is fitted to the measured shifts of 12 sites. It misses those by nearly a fifth of their range, so the shift isn't given as a value."]}, "run_times": {"this_property": ["r²SCAN single point with electric field gradients (13 atoms, 384 k-points): 3.9 min on 4 vCPUs (Intel Xeon).", "r²SCAN single point with electric field gradients on a coarser k-mesh as a check (13 atoms, 180 k-points): 44 s on 4 vCPUs (Intel Xeon).", "r²SCAN single point (13 atoms, 180 k-points): 15 s on 16 vCPUs (AMD EPYC).", "Together these used 23 vCPU-minutes."]}}